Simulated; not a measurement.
{"series": "RuH2(PF3)3* → RuH(PF3)3* + H*, on the clean faces of conductors", "what_changes": "the face", "about": "These values are gathered from the members' own records, and the series may have further members that aren't given here. A pair of members is compared in the methods that have both. The methods disagree on it if two put it in opposite orders, each by more than any stated margin, and it's otherwise too close to tell if one is within that margin. Signs are counted likewise. A percentage is null where the mean size is within the margin. Agreement between methods doesn't show that they're right.", "quantities": [{"quantity": "the reaction's energy, in eV", "methods_and_checks": ["Plane-wave PAW DFT. rev-vdW-DF2 made the structures and vibrations, from starts that learned potentials proposed, and r²SCAN+rVV10, optB88-vdW and RPBE are single points on those structures. optB88-vdW is close kin to rev-vdW-DF2, so their agreement shows little, and RPBE has no dispersion, so it binds large fragments too weakly. A star marks what is adsorbed. Each fragment is alone in its cell on a clean face, where a film that grows is crowded and rough. Energies are electronic, with no zero-point energy unless they say so. Against 9 binding energies of H, O and small molecules on Ru, Rh and Ir, derived from measurements, the mean absolute error was 0.33 eV (29% of the mean size) in rev-vdW-DF2, 0.49 (43%) in r²SCAN+rVV10, 0.33 (29%) in optB88-vdW and 0.29 (25%) in RPBE. In rev-vdW-DF2, all of them were too strong. RPBE's error is mostly that of NH₃ and two alkanes, which it binds too weakly or not at all. In rev-vdW-DF2, 7 differences between them of over 0.2 eV (0.61 on average) were 25% off, and 100% had the right sign. So rev-vdW-DF2 missed our pass mark (0.2 eV and 25%, with differences under 50% off and 85% right in sign). Trends between faces are barely tested. No measured case had a halogen, a precursor or a large ligand, or was on Mo or a compound. In all 26 whole reactions that were checked against tabulated enthalpies (of metal halides, carbonyls and RuO₄), all four methods put the way from the gaseous precursor to the film too far uphill, by a mean 1.6 to 1.9 eV a molecule (47% to 57% of the mean size). Their spread doesn't show this error, and how it's shared among the steps is unknown."], "members": [{"member": "CsCl-type RuSi(110)", "rev-vdW-DF2": -0.28, "r²SCAN+rVV10": -0.41, "optB88-vdW": -0.23, "RPBE": -0.09}, {"member": "Ru(0001)", "rev-vdW-DF2": -0.18, "r²SCAN+rVV10": -0.2, "optB88-vdW": -0.19, "RPBE": -0.15}, {"member": "RuAl(100)", "rev-vdW-DF2": -0.89, "r²SCAN+rVV10": -0.97, "optB88-vdW": -0.87, "RPBE": -0.76}, {"member": "RuAl(110)", "rev-vdW-DF2": -0.27, "r²SCAN+rVV10": -0.32, "optB88-vdW": -0.26, "RPBE": -0.24}], "agreement": {"margin": 0.05, "all methods but RPBE": {"on_each_member's_sign": {"agree": 4, "disagree": 0}, "on_each_pair's_order": {"agree": 4, "disagree": 0, "too_close_to_tell": 2}}, "all methods": {"on_each_member's_sign": {"agree": 4, "disagree": 0}, "on_each_pair's_order": {"agree": 4, "disagree": 2}}, "r²SCAN+rVV10 against rev-vdW-DF2": {"on_each_member's_sign": {"agree": 4, "disagree": 0}, "on_each_pair's_order": {"agree": 5, "disagree": 0, "too_close_to_tell": 1}, "mean_difference": -0.07, "mean_absolute_difference_as_percent_of_the_mean_size": 17.3, "mean_absolute_difference_in_changes_between_members_as_percent_of_their_mean_size": 16.8}, "optB88-vdW against rev-vdW-DF2": {"on_each_member's_sign": {"agree": 4, "disagree": 0}, "on_each_pair's_order": {"agree": 4, "disagree": 0, "too_close_to_tell": 2}, "mean_difference": 0.0175, "mean_absolute_difference_as_percent_of_the_mean_size": 5.6, "mean_absolute_difference_in_changes_between_members_as_percent_of_their_mean_size": 8.9}, "RPBE against rev-vdW-DF2": {"on_each_member's_sign": {"agree": 4, "disagree": 0}, "on_each_pair's_order": {"agree": 4, "disagree": 1, "too_close_to_tell": 1}, "mean_difference": 0.095, "mean_absolute_difference_as_percent_of_the_mean_size": 23.5, "mean_absolute_difference_in_changes_between_members_as_percent_of_their_mean_size": 27.1}}}, {"quantity": "the barrier, as the rise from the reactants to the highest of them, the top and the products, in eV", "methods_and_checks": ["Plane-wave PAW DFT. rev-vdW-DF2 made the structures and vibrations, from starts that learned potentials proposed, and r²SCAN+rVV10, optB88-vdW and RPBE are single points on those structures. optB88-vdW is close kin to rev-vdW-DF2, so their agreement shows little, and RPBE has no dispersion, so it binds large fragments too weakly. A star marks what is adsorbed. Each fragment is alone in its cell on a clean face, where a film that grows is crowded and rough. Energies are electronic, with no zero-point energy unless they say so. Against 15 barriers of small molecules on Ru, Rh, Ir and NiAl, derived from measurements (three are those of functionals that match molecular beams, one of them RPBE), the mean absolute error was 0.41 eV (46% of the mean size) in rev-vdW-DF2, 0.50 (55%) in r²SCAN+rVV10, 0.35 (39%) in optB88-vdW and 0.16 (18%) in RPBE. On average rev-vdW-DF2 put the 7 from the gas 0.56 eV (77%) too low, the 5 splittings on the surface 0.29 eV (31%) too low and the 3 recombinations 0.28 eV (22%) too high. In rev-vdW-DF2, 29 differences between them of over 0.2 eV (0.87 on average) were 58% off, and 86% had the right sign. So rev-vdW-DF2 missed our pass mark (0.2 eV and 25%, with differences under 50% off and 85% right in sign). RPBE met it. Trends between faces are barely tested. No measured case had a halogen, a precursor or a large ligand, or was on Mo or a silicide. In all 26 whole reactions that were checked against tabulated enthalpies (of metal halides, carbonyls and RuO₄), all four methods put the way from the gaseous precursor to the film too far uphill, by a mean 1.6 to 1.9 eV a molecule (47% to 57% of the mean size). Their spread doesn't show this error, and how it's shared among the steps is unknown."], "members": [{"member": "CsCl-type RuSi(110)", "rev-vdW-DF2": 0.36, "r²SCAN+rVV10": 0.3, "optB88-vdW": 0.41, "RPBE": 0.48}, {"member": "Ru(0001)", "rev-vdW-DF2": 0.13, "r²SCAN+rVV10": 0.14, "optB88-vdW": 0.1, "RPBE": 0.18}, {"member": "RuAl(100)", "r²SCAN+rVV10": 0.16, "optB88-vdW": 0.18, "RPBE": 0.25}, {"member": "RuAl(110)", "rev-vdW-DF2": 0.01, "r²SCAN+rVV10": 0.0, "optB88-vdW": 0.02, "RPBE": 0.03}]}]}